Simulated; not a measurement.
{"formula": "Sc2FeCo5B2", "space_group": "P4/mbm", "property": "orbital make-up of the electronic states", "method": {"name": "r²SCAN, with Löwdin's projections of the states", "program": "our DFT code", "known_error": "In our tests on 61 crystals, our DFT code and VASP agreed within 0.05 eV on a centre and 1 point on a share nine times in ten, but another choice of orbitals often changes a share by 10 to 60% of itself, and typically moves a centre by 0.1 eV, or by 0.3 for an early metal's d and 0.7 for a metal's p."}, "notes": ["Our DFT code projects the states on free atoms' orbitals, made orthogonal by Löwdin's method, and our own script averages over energy, so counts and shares are approximate.", "A shell's centre is the mean energy of the middle 80% of its filled states, over all its element's atoms, and its marks are the means around their 10% and 90% points. Its count includes its share of the bonds, so a formally empty shell has one too.", "Energies are from the Fermi level, and states are counted down to −12 eV, or −17 for Sc 3d and B 2p. A shell may have gaps between its marks, so its centre is a mean and needn't be a level. Weight in a distant band can pull a mark far out, and the centre too.", "Densities of states are of both spins, and are converged to about 5%, except beside narrow peaks and in dips. Those at the Fermi level are averaged over about 0.1 eV, so beside a steep edge they take in its tail.", "The rest of the states lies in shells that aren't named, such as most elements' outer s, or in no orbital, as between the atoms. Most metals' empty p shells aren't projected on, so their neighbours' counts and shares take in part of that weight.", "The d shell of Sc is wide enough to take in part of the neighbours' states, so its weight in the filled states and at the Fermi level can be too high.", "The remaining notes are on the crystal's structure and ground state.", "r²SCAN puts the magnetic metals Cr, Fe and Co too low in energy beside many of their compounds, so one that has been made can seem unstable, most of all where that element is among its competing phases.", "r²SCAN can give a metal moments that are too large, or that the real one lacks, and can choose the wrong order."], "structure": {"cell": {"a": 8.702, "c": 2.919}, "sites": [["Sc", "4g", 0.1767, 0.6767, 0], ["Fe", "2a", 0, 0, 0], ["Co", "2c", 0, 0.5, 0.5], ["Co", "8j", 0.067, 0.2186, 0.5], ["B", "4g", 0.379, 0.879, 0]], "relaxed_in": "r²SCAN", "starting_structure": "a calculated one from the Alexandria database"}, "values": {"filled_shells": {"Sc 3d": {"electrons_per_atom": 2.0, "centre_eV": -2.5, "lower_mark_eV": -5.8, "upper_mark_eV": -0.7}, "Fe 3d": {"electrons_per_atom": 6.5, "centre_eV": -3.31, "lower_mark_eV": -4.7, "upper_mark_eV": -1.5}, "Co 3d": {"electrons_per_atom": 7.9, "centre_eV": -2.13, "lower_mark_eV": -4.2, "upper_mark_eV": -0.8}, "B 2p": {"electrons_per_atom": 2.8, "centre_eV": -4.01, "lower_mark_eV": -6.3, "upper_mark_eV": -1.4}}, "states_at_the_fermi_level_per_eV_per_atom": 0.2, "mean_states_per_eV_per_atom_in_ranges_from_the_fermi_level": {"−1.5 to 0 eV": 1.06, "−0.3 to 0 eV": 0.29, "0 to 0.3 eV": 0.18, "0 to 1.5 eV": 0.62}, "shares_at_the_fermi_level_percent": {"Co 3d": 48, "Sc 3d": 17, "B 2p": 9, "Fe 3d": 3, "the rest": 24}, "states_at_the_fermi_level_per_eV_per_atom_of_its_element": {"Sc 3d": 0.17, "Fe 3d": 0.058, "Co 3d": 0.19, "B 2p": 0.092}}, "ground_state": {"method": "r²SCAN", "program": "our DFT code", "energy_above_hull_meV_per_atom": 2, "magnetic_order": "ferrimagnetic"}, "notes_on_the_results": {"notes": ["Within 1.5 eV of the Fermi level the density of states, per eV and atom and averaged over about 0.1 eV, is highest (1.95) at the lower end of that range. Within 1.5 eV of the Fermi level it is lowest (0.17) at +0.10 eV."]}, "run_times": {"this_property": ["Our DFT code, r²SCAN single point with density of states (20 atoms, 192 k-points, 1,408-point k-mesh for the density of states, spin-polarised): 2.2 min on 16 vCPUs (AMD EPYC)."]}}